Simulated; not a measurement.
{"formula": "TiNbPd2", "space_group": "P4/mmm", "property": "magnetic moments under pressure", "method": {"name": "r²SCAN, from cells of slightly less and more volume with the shape and atoms relaxed, at 0 K", "program": "dft", "known_error": "In our tests of r²SCAN on three strongly magnetic metals, the net moment's fall with pressure was within 12% of the measured one in two of them, but three times too small in YFe₂, and in 29 crystals whose d ln m/d ln V was 1 or more, another meta-GGA found no magnetic order in half, and typically differed by a factor of two in the rest."}, "notes": ["The remaining notes are on the crystal's structure and ground state.", "r²SCAN can give a metal moments that are too large, or that the real one lacks, and can choose the wrong order."], "caution": "The crystal's structure or ground state is in some doubt; see the notes after the results.", "structure": {"cell": {"a": 2.813, "c": 7.962}, "sites": [["Ti", "1a", 0, 0, 0], ["Nb", "1b", 0, 0, 0.5], ["Pd", "2h", 0.5, 0.5, 0.2414]], "relaxed_in": "r²SCAN", "starting_structure": "a calculated one from the Alexandria database"}, "values": {"log_moment_slope_with_log_volume": 1.08, "hydrostatic_bulk_modulus_GPa": 185}, "ground_state": {"method": "r²SCAN", "program": "dft", "energy_above_hull_meV_per_atom": 69, "magnetic_order": "antiferromagnetic", "kind_of_order_is_decided_in_this_method": false}, "notes_on_the_results": {"notes": ["With 2% less and more volume (steps of 0.02 in ln V), and the shape and atoms relaxed, in the same magnetic order, the pressure changes by +3.86 and −3.52 GPa, which is a bulk modulus of 185 GPa. Each 1% of volume changes a by 0.36% and c by 0.28%.", "The integral of the spin density's size, which is 0.21 μB per atom, changes by −2.12% when squeezed and by +2.22% when stretched, so d ln m/d ln V is 1.08.", "The remaining notes are on the crystal's structure and ground state.", "The magnetic order is undecided, since the lowest states are too close to rank with confidence."]}, "run_times": {"this_property": ["r²SCAN relaxation in a fixed cell, 5 runs (8 atoms, 676 k-points, spin-polarised): from 14 s to 36 s (both of those: 3 steps) on 16 vCPUs (Intel Xeon), summing to 2.2 min."]}}